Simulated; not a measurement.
{"formula": "YVO3", "space_group": "Imma", "property": "refractive index and optical absorption", "method": {"name": "r²SCAN+U by independent particles, moved to HSE06's gap, without excitons, local fields, phonons or spin–orbit coupling", "program": "dft", "known_error": "We have no test on magnets, and in our tests on 54 other crystals with direct gaps over 1.2 eV, it missed the refractive index measured below the gap by 3% on average."}, "notes": ["The onsets share the error of HSE06's gap. In our tests on seven magnetic oxides of Ti or V, HSE06's gap was 0.9 to 2.2 eV wider than the measured one.", "The remaining notes are on the crystal's structure and ground state.", "In our tests on oxides, the gap in r²SCAN with a U missed measured ones by 0.5 eV on average, and was about as often too wide as too narrow.", "r²SCAN+U can choose the wrong magnetic order, or give one to a crystal that really has none."], "caution": "Some of these results are doubtful; see the notes after them.", "structure": {"cell": {"a": 5.343, "b": 7.89, "c": 5.389}, "sites": [["Y", "4e", 0, 0.25, 0.4794], ["V", "4a", 0, 0, 0], ["O", "4e", 0, 0.25, 0.8857], ["O", "8g", 0.25, 0.0664, 0.25]], "relaxed_in": "r²SCAN+U (U = 1 eV on V)", "starting_structure": "a calculated one from the Alexandria database"}, "values": {"refractive_index_at_long_wavelengths": 2.21, "electronic_permittivity": 4.87, "refractive_index_at_589_nm": 2.35, "refractive_index_at_589_nm_by_polarisation": {"along a": 2.44, "along b": 2.1, "along c": 2.5}, "birefringence_at_long_wavelengths": 0.245, "birefringence_at_589_nm": 0.4, "abbe_number": null, "onset_of_direct_absorption_at_1_per_μm_eV": 2.74, "onset_above_band_gap_eV": 0.13, "onset_of_direct_absorption_at_10_per_μm_eV": 2.83, "direct_absorption_at_589_nm_per_μm": 0, "efficiency_of_an_ideal_solar_cell_0.5_μm_thick_by_direct_absorption_percent": 7.4}, "ground_state": {"method": "r²SCAN+U", "program": "dft", "energy_above_hull_meV_per_atom": 60, "magnetic_order": "antiferromagnetic"}, "notes_on_the_results": {"notes": ["Every transition is moved up by 1.45 eV, which makes the least direct gap 2.71 eV, as in HSE06. The band gap in HSE06 is 2.61 eV, and without phonons nothing is absorbed between the two.", "The transition across r²SCAN+U's least direct gap is forbidden or nearly so: its Kane energy 2|p|²/m is under 0.01 eV. No transition at that point up to 3.0 eV higher has a mean Kane energy of 1 eV.", "Some polarisation reaches 1 per μm at 2.72 eV, but from 3.74 to 4.03 eV none does, and only at 4.14 eV do they all. By axis, it is first reached at 2.72 eV along a, 4.14 eV along b and 2.73 eV along c. In between, the strongest absorption falls back to 0.63 per μm, at 4.00 eV.", "Up to 10 eV, the mean ε₂, smoothed, has peaks of 5.2 at 3.0 eV and 2.1 at 5.8 eV.", "The mean index rises by 0.2378 from 656 to 486 nm, for an Abbe number of 5.7, which doesn't count, since the crystal absorbs at or near those wavelengths.", "Sunlight (AM1.5G) offers 5.0 mA/cm² above the band gap of 2.61 eV, of which a film 500 nm thick on a mirror, with no reflection at its front, absorbs 3.5 by direct transitions. With only the radiative loss of a perfect absorber with that gap, a film's efficiency would be 7.4%. That is as uncertain as the absorption near the edge.", "The shift exceeds the gap that it corrects, so the strength of the absorption near the edge is uncertain. Where that absorption is strong, the index is uncertain too, even at long wavelengths. In a magnet one shift for all transitions is crude, and those within an ion's own shell, which colour many such crystals, are missing.", "A weaker band lies below the main absorption, and the onset at 1 per μm may be either's.", "The remaining notes are on the crystal's structure and ground state.", "The crystal lies 60 meV per atom above another structure of this formula, a measured one (COD 1531189) in space group Pnma."]}, "run_times": {"this_property": ["HSE06 single point with band energies (20 atoms, 32 k-points, bands at 5 k-points, spin-polarised): 70 s on 16 vCPUs (AMD EPYC).", "r²SCAN+U single point with independent-particle optics, 2 runs (20 atoms, 192 k-points, spin-polarised): 28 s (1 k-point for the optics, 66 empty bands) and 13 min (93 empty bands) on 16 vCPUs (AMD EPYC).", "Together these used 3.9 vCPU-hours."]}}